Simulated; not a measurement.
{"formula": "K2LiIrH6", "space_group": "P-3m1", "property": "effective masses", "method": {"name": "r²SCAN without spin–orbit coupling or phonons, as the bare bands' conductivity masses, averaged over each edge's carriers at 300 K", "program": "The DFT code and BoltzTraP2 26.3.1"}, "notes": ["A carrier's mass is the harmonic mean over directions.", "The distance to the next band is the least at one k-point, among the states within 0.1 eV of the edge.", "Spin–orbit coupling on its heavy atoms can change the masses markedly.", "The remaining notes are on the crystal's structure and ground state.", "The gap in r²SCAN is typically 20 to 30% too narrow, by our tests.", "With spin–orbit coupling a gap in r²SCAN is usually too narrow, so it needn't be nearer the real one than the gap without."], "caution": "Some of these results are doubtful; see the notes after them.", "structure": {"cell": {"a": 5.724, "c": 4.919}, "sites": [["K", "2d", "1/3", "2/3", 0.2854], ["Li", "1a", 0, 0, 0], ["Ir", "1b", 0, 0, 0.5], ["H", "6i", 0.1381, 0.8619, 0.6984]], "relaxed_in": "r²SCAN", "starting_structure": "a calculated one from the Alexandria database"}, "values": {"electron_mass_mₑ": 0.85, "electron_masses_by_direction_mₑ": {"in the ab plane": 0.89, "along c": 0.78}, "electron_density_of_states_mass_mₑ": 1.9, "effective_density_of_conduction_states_at_300_K_per_cm3": 6.6e+19, "conduction_bottom_at": "L", "distance_to_the_next_conduction_band_eV": 0.65, "hole_mass_mₑ": 39, "hole_masses_by_direction_mₑ": {"in the ab plane": 50, "along c": 27}, "hole_density_of_states_mass_mₑ": 41, "effective_density_of_valence_states_at_300_K_per_cm3": 6.7e+21, "valence_top_at": "M", "distance_to_the_next_valence_band_eV": 0.0}, "ground_state": {"method": "r²SCAN", "program": "dft", "energy_above_hull_meV_per_atom": 0, "magnetic_order": "none"}, "notes_on_the_results": {"notes": ["With spin–orbit coupling the valence top is at Γ, so the holes' masses may differ from these."], "on_the_method": {"known_error": "We have no test on bands as narrow as its holes', whose masses depend strongly on the functional, and whose real carriers often hop as small polarons."}}, "run_times": {"this_property": ["r²SCAN single point with band energies, 2 runs (10 atoms, 80 k-points): 8 s (bands at 134 k-points) and 11 s (bands at 56 k-points) on 4 vCPUs (Intel Xeon).", "r²SCAN single point with band energies, 3 runs (10 atoms, 80 k-points): from 5 s (bands at 178 k-points) to 8 s (bands at 320 k-points) on 16 vCPUs (Intel Xeon), summing to 21 s.", "BoltzTraP2, band interpolation and Boltzmann transport (10 atoms, 5 bands, 328 irreducible k-points): 6 s on 4 vCPUs (Intel Xeon).", "Together these used 7.3 vCPU-minutes."]}}